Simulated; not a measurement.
{"formula": "Ti6TaIn3", "space_group": "P2_1/m", "property": "electric field gradients and quadrupole couplings", "method": {"name": "r²SCAN", "program": "dft", "known_error": "In our tests on 74 crystals, none a known magnet or with a U, 83 quadrupole couplings lay typically 10% from the measured ones, but small ones can be far off, and in four salts with nearly degenerate d orbitals Fe's Mössbauer splittings were mostly 1.6 to 3 times too large."}, "notes": ["The gradients are for atoms at rest. Vzz is the tensor's principal value of largest size. A coupling is the size of eQVzz/h, for the isotope's tabulated quadrupole moment Q (Stone, IAEA, INDC(NDS)-0833, 2021). A site's number counts its element's sites in the structure's order.", "Spin–orbit coupling is left out, which can move the gradients at and beside Ta and In. In our tests it moved some heavy elements' by next to nothing, and Bi's in Bi₂Se₃ by over half.", "The gradients are those of the magnetic state, whose order, uneven filling of the orbitals or slight distortion can give a site a gradient or an asymmetry that the structure's symmetry forbids. Where it makes a site's atoms differ, the largest is given. An NQR line leaves out the hyperfine field of that order, which would split it.", "The remaining notes are on the crystal's structure and ground state.", "r²SCAN can give a metal moments that are too large, or that the real one lacks, and can choose the wrong order."], "caution": "Some of these results are doubtful; see the notes after them.", "values": {"sites": {"Ti1": {"Vzz_1e21_V_per_m2": -3.06, "asymmetry": 0.41, "isotope": "49Ti", "quadrupole_coupling_size_MHz": 18.3, "highest_NQR_line_MHz": 3.85}, "Ti2": {"Vzz_1e21_V_per_m2": 2.17, "asymmetry": 0.06, "isotope": "49Ti", "quadrupole_coupling_size_MHz": 13.0, "highest_NQR_line_MHz": 2.78}, "Ti3": {"Vzz_1e21_V_per_m2": 0.91, "asymmetry": 0.69, "isotope": "49Ti", "quadrupole_coupling_size_MHz": 5.42, "highest_NQR_line_MHz": 1.1}, "Ti4": {"Vzz_1e21_V_per_m2": -1.0, "asymmetry": 0.36, "isotope": "49Ti", "quadrupole_coupling_size_MHz": 5.97, "highest_NQR_line_MHz": 1.26}, "Ti5": {"Vzz_1e21_V_per_m2": -1.41, "asymmetry": 0.73, "isotope": "49Ti", "quadrupole_coupling_size_MHz": 8.41, "highest_NQR_line_MHz": 1.7}, "Ti6": {"Vzz_1e21_V_per_m2": -1.41, "asymmetry": 0.8, "isotope": "49Ti", "quadrupole_coupling_size_MHz": 8.42, "highest_NQR_line_MHz": 1.68}, "Ta": {"Vzz_1e21_V_per_m2": 23.6, "asymmetry": 0.06, "isotope": "181Ta", "quadrupole_coupling_size_MHz": 1808, "highest_NQR_line_MHz": 387}, "In1": {"Vzz_1e21_V_per_m2": -5.57, "asymmetry": 0.16, "Vzz_axis": "at 63° to its shortest bond (to Ti)", "isotope": "115In", "quadrupole_coupling_size_MHz": 104, "highest_NQR_line_MHz": 17.3}, "In2": {"Vzz_1e21_V_per_m2": -7.84, "asymmetry": 0.26, "Vzz_axis": "at 52° to its shortest bond (to Ti)", "isotope": "115In", "quadrupole_coupling_size_MHz": 146, "highest_NQR_line_MHz": 24.3}, "In3": {"Vzz_1e21_V_per_m2": 1.66, "asymmetry": 0.24, "Vzz_axis": "towards a neighbouring Ti", "isotope": "115In", "quadrupole_coupling_size_MHz": 31.0, "highest_NQR_line_MHz": 5.14}}}, "structure": {"cell": {"a": 8.131, "b": 4.718, "c": 10.053, "beta": 106.55}, "sites": [["Ti", "2e", 0.0526, 0.25, 0.3864], ["Ti", "2e", 0.1525, 0.25, 0.6964], ["Ti", "2e", 0.232, 0.25, 0.9851], ["Ti", "2e", 0.455, 0.25, 0.5878], ["Ti", "2e", 0.662, 0.25, 0.1974], ["Ti", "2e", 0.8693, 0.25, 0.8067], ["Ta", "2e", 0.9502, 0.25, 0.1009], ["In", "2e", 0.3442, 0.25, 0.284], ["In", "2e", 0.5514, 0.25, 0.8951], ["In", "2e", 0.7683, 0.25, 0.4943]], "relaxed_in": "r²SCAN", "starting_structure": "a calculated one from the Alexandria database"}, "ground_state": {"method": "r²SCAN", "program": "dft", "energy_above_hull_meV_per_atom": 23, "magnetic_order": "ferrimagnetic"}, "notes_on_the_results": {"notes": ["By Löwdin's projections, In1's p orbital along the axis of Vzz holds 0.93 electrons, and the two across it 0.85 each on average; In2's p orbital along the axis of Vzz holds 1.00 electrons, and the two across it 0.84 each on average; In3's p orbital along the axis of Vzz holds 0.92 electrons, and the two across it 0.96 each on average. These counts move charge from anions to cations, so they compare only between sites with like neighbours, and to about 0.03 electron. In our tests an imbalance of under 0.2 electron followed the gradient poorly.", "At Ti1, Ti2, Ti3, Ti4, Ti5, Ti6 and Ta, a coarser mesh of k-points may change the gradient by up to a quarter, or by 0.04 × 10²¹ V/m² where it is small.", "Where the asymmetry is near 1, Vzz's sign and axis say little."]}, "run_times": {"this_property": ["r²SCAN single point with electric field gradients, 2 runs (20 atoms, spin-polarised): 3.1 min (240 k-points) and 3.3 min (540 k-points) on 16 vCPUs (Intel Xeon).", "r²SCAN single point (20 atoms, 240 k-points, spin-polarised): 3.6 min on 16 vCPUs (Intel Xeon).", "Together these used 2.7 vCPU-hours."]}}